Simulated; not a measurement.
{"formula": "Rh2ZrSn", "space_group": "Pmmn", "property": "orbital make-up of the electronic states", "method": {"name": "r²SCAN, with Löwdin's projections of the states", "program": "our DFT code", "known_error": "In our tests on 61 crystals, our DFT code and VASP agreed within 0.05 eV on a centre and 1 point on a share nine times in ten, but another choice of orbitals often changes a share by 10 to 60% of itself, and typically moves a centre by 0.1 eV, or by 0.3 for an early metal's d and 0.7 for a metal's p."}, "notes": ["Our DFT code projects the states on free atoms' orbitals, made orthogonal by Löwdin's method, and our own script averages over energy, so counts and shares are approximate.", "A shell's centre is the mean energy of the middle 80% of its filled states, over all its element's atoms, and its marks are the means around their 10% and 90% points. Its count includes its share of the bonds, so a formally empty shell has one too.", "Energies are from the Fermi level, and states are counted down to −12 eV, or −17 for Zr 4d, Sn 5s and Sn 5p. A shell may have gaps between its marks, so its centre is a mean and needn't be a level. Weight in a distant band can pull a mark far out, and the centre too.", "Densities of states are of both spins, and are converged to about 5%, except beside narrow peaks and in dips. Those at the Fermi level are averaged over about 0.1 eV, so beside a steep edge they take in its tail.", "The rest of the states lies in shells that aren't named, such as most elements' outer s, or in no orbital, as between the atoms. Most metals' empty p shells aren't projected on, so their neighbours' counts and shares take in part of that weight.", "These states are calculated without spin–orbit coupling, which would split Sn 5p."], "caution": "The crystal's structure or ground state is in some doubt; see the notes after the results.", "structure": {"origin_choice": 2, "cell": {"a": 4.734, "b": 6.048, "c": 4.754}, "sites": [["Rh", "4e", 0.25, 0.4974, 0.207], ["Zr", "2a", 0.25, 0.25, 0.7182], ["Sn", "2b", 0.25, 0.75, 0.7234]], "relaxed_in": "r²SCAN", "starting_structure": "a calculated one from the Open Quantum Materials Database"}, "values": {"filled_shells": {"Rh 4d": {"electrons_per_atom": 8.4, "centre_eV": -2.89, "lower_mark_eV": -4.7, "upper_mark_eV": -1.3}, "Zr 4d": {"electrons_per_atom": 2.9, "centre_eV": -3.15, "lower_mark_eV": -6.0, "upper_mark_eV": -0.8}, "Sn 5s": {"electrons_per_atom": 1.3, "centre_eV": -8.77, "lower_mark_eV": -9.6, "upper_mark_eV": -4.2}, "Sn 5p": {"electrons_per_atom": 2.8, "centre_eV": -4.02, "lower_mark_eV": -5.7, "upper_mark_eV": -1.0}}, "states_at_the_fermi_level_per_eV_per_atom": 0.5, "mean_states_per_eV_per_atom_in_ranges_from_the_fermi_level": {"−1.5 to 0 eV": 0.46, "−0.3 to 0 eV": 0.51, "0 to 0.3 eV": 0.55, "0 to 1.5 eV": 0.54}, "shares_at_the_fermi_level_percent": {"Rh 4d": 52, "Zr 4d": 23, "Sn 5p": 16, "Sn 5s": 1, "the rest": 7}, "states_at_the_fermi_level_per_eV_per_atom_of_its_element": {"Rh 4d": 0.52, "Zr 4d": 0.46, "Sn 5s": 0.027, "Sn 5p": 0.32}}, "ground_state": {"method": "r²SCAN", "program": "our DFT code", "energy_above_hull_meV_per_atom": 34, "magnetic_order": "none"}, "notes_on_the_results": {"notes": ["Within 1.5 eV of the Fermi level the density of states, per eV and atom and averaged over about 0.1 eV, is highest (0.83) at +0.40 eV. It stays above half of that from −0.78 to +0.78 eV. Within 1.5 eV of the Fermi level it is lowest (0.10) at −0.95 eV.", "The remaining notes are on the crystal's structure and ground state.", "Another structure of this formula, one from OQMD in space group I4/mmm, lies 30 meV per atom below the crystal."]}, "run_times": {"this_property": ["Our DFT code, r²SCAN single point with density of states (8 atoms, 384 k-points, 2,156-point k-mesh for the density of states): 23 s on 16 vCPUs (AMD EPYC)."]}}